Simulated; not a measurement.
{"formula": "YFe2P2", "space_group": "I4/mmm", "property": "orbital make-up of the electronic states", "method": {"name": "r²SCAN, with Löwdin's projections of the states", "program": "our DFT code", "known_error": "In our tests on 61 crystals, our DFT code and VASP agreed within 0.05 eV on a centre and 1 point on a share nine times in ten, but another choice of orbitals often changes a share by 10 to 60% of itself, and typically moves a centre by 0.1 eV, or by 0.3 for an early metal's d and 0.7 for a metal's p."}, "notes": ["Our DFT code projects the states on free atoms' orbitals, made orthogonal by Löwdin's method, and our own script averages over energy, so counts and shares are approximate.", "A shell's centre is the mean energy of the middle 80% of its filled states, over all its element's atoms, and its marks are the means around their 10% and 90% points. Its count includes its share of the bonds, so a formally empty shell has one too.", "Energies are from the Fermi level, and states are counted down to −12 eV, or −17 for Y 4d and P 3p. A shell may have gaps between its marks, so its centre is a mean and needn't be a level. Weight in a distant band can pull a mark far out, and the centre too.", "Densities of states are of both spins, and are converged to about 5%, except beside narrow peaks and in dips. Those at the Fermi level are averaged over about 0.1 eV, so beside a steep edge they take in its tail.", "The rest of the states lies in shells that aren't named, such as most elements' outer s, or in no orbital, as between the atoms. Most metals' empty p shells aren't projected on, so their neighbours' counts and shares take in part of that weight.", "The d shell of Y is wide enough to take in part of the neighbours' states, so its weight in the filled states and at the Fermi level can be too high.", "The remaining notes are on the crystal's structure and ground state.", "r²SCAN puts the magnetic metals Cr, Fe and Co too low in energy beside many of their compounds, so one that has been made can seem unstable, most of all where that element is among its competing phases.", "In square sheets of Fe in tetrahedra, r²SCAN gives moments that are too large, and often a gap. Real crystals with such sheets are mostly metals, with smaller moments or, as in FeSe and LiFeAs, no magnetic order.", "r²SCAN can give a metal moments that are too large, or that the real one lacks, and can choose the wrong order."], "values": {"filled_shells": {"Y 4d": {"electrons_per_atom": 2.3, "centre_eV": null, "lower_mark_eV": null, "upper_mark_eV": -0.6}, "Fe 3d": {"electrons_per_atom": 7.1, "centre_eV": -2.29, "lower_mark_eV": -5.0, "upper_mark_eV": -0.8}, "P 3p": {"electrons_per_atom": 3.6, "centre_eV": -5.21, "lower_mark_eV": -7.1, "upper_mark_eV": -3.0}}, "states_at_the_fermi_level_per_eV_per_atom": 0.36, "mean_states_per_eV_per_atom_in_ranges_from_the_fermi_level": {"−1.5 to 0 eV": 0.84, "−0.3 to 0 eV": 0.3, "0 to 0.3 eV": 0.39, "0 to 1.5 eV": 0.63}, "shares_at_the_fermi_level_percent": {"Fe 3d": 60, "Y 4d": 17, "P 3p": 10, "the rest": 12}, "states_at_the_fermi_level_per_eV_per_atom_of_its_element": {"Y 4d": 0.31, "Fe 3d": 0.54, "P 3p": 0.091}}, "structure": {"cell": {"a": 3.815, "c": 9.559}, "sites": [["Y", "2a", 0, 0, 0], ["Fe", "4d", 0, 0.5, 0.25], ["P", "4e", 0, 0, 0.3658]], "relaxed_in": "r²SCAN", "starting_structure": "a calculated one, made by putting other elements into a structure from the Materials Project or the Crystallography Open Database and relaxing it with the learned potential PET-OMat"}, "ground_state": {"method": "r²SCAN", "program": "our DFT code", "energy_above_hull_meV_per_atom": 53, "magnetic_order": "antiferromagnetic"}, "notes_on_the_results": {"notes": ["Part of Y 4d lies far down, among the s bands, which pull its lower mark down to −10.3 eV, and can pull its centre too, which comes out at −3.54 eV, so neither is given as a value.", "Within 1.5 eV of the Fermi level the density of states, per eV and atom and averaged over about 0.1 eV, is highest (1.39) at −1.30 eV. It stays above half of that from −2.78 to −0.63 eV, which reaches beyond those 1.5 eV. Within 1.5 eV of the Fermi level it is lowest (0.29) at −0.15 eV."]}, "run_times": {"this_property": ["Our DFT code, r²SCAN single point with density of states (10 atoms, 324 k-points, 2,023-point k-mesh for the density of states, spin-polarised): 25 s on 16 vCPUs (Intel Xeon)."]}}